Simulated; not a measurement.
{"formula": "AgCuZnGeTe4", "space_group": "I-4", "property": "Seebeck coefficient against doping and temperature", "of": {"carriers": "holes"}, "method": {"name": "Boltzmann equation at a constant relaxation time, on r²SCAN's bands with spin–orbit coupling and without rVV10", "program": "The DFT code and BoltzTraP2 26.3.1", "known_error": "In our tests on six undoped semimetals at 300 K, it had the wrong sign in four, and missed the measured coefficients by 9 to 177 μV/K. In later tests with the DFT code on ScAs and WSi₂, whose bands overlap by over 1 eV, it had the right signs, and missed their small coefficients by up to 7 μV/K. Our only test on a doped crystal whose bands overlap by over 0.1 eV in r²SCAN was Cu₃SbSe₄, which is really a semiconductor, and there it missed measured coefficients by up to 340 μV/K."}, "notes": ["BoltzTraP2 interpolated the bands from 405 k-points that symmetry leaves distinct, and misses further points near the edges by about 1 meV.", "Each mass is that of one parabolic band with as many holes and the same conductivity or Seebeck coefficient. Those are of the holes alone, and count the undoped crystal's own among them.", "The values without an axis are for grains of all orientations side by side.", "While one sign of carrier conducts, the coefficient depends on how the relaxation time changes with energy, and not on its length. The second set of values has scattering in proportion to the density of states, which in doped crystals missed measurements by more, nearly always falling short, and sometimes had the wrong sign. Among undoped semimetals it had the measured sign in CoSi, NbP, NbAs, TaAs and ScAs, but on r²SCAN's bands not in Fe₂VAl.", "Doping only moves the Fermi level in the static crystal's bands, which is crude at 10²¹ per cm³. Phonon drag and polarons are left out, and whether the crystal can be so doped or so heated isn't calculated.", "The remaining notes are on the crystal's structure and ground state.", "r²SCAN+rVV10 puts Cu's and Ag's filled d levels too high, so such a compound's gap is typically 0.6 to 1.1 eV too narrow, and can close."], "caution": "Some of these results are doubtful; see the notes after them.", "structure": {"cell": {"a": 6.098, "c": 12.204}, "sites": [["Ag", "2a", 0, 0, 0], ["Cu", "2b", 0, 0, 0.5], ["Zn", "2c", 0, 0.5, 0.25], ["Ge", "2d", 0, 0.5, 0.75], ["Te", "8g", 0.2345, 0.2393, 0.6236]], "relaxed_in": "r²SCAN+rVV10", "starting_structure": "a calculated one from the Open Quantum Materials Database"}, "values": {"net_doping_per_cm3": [1e+18, 1e+19, 1e+20, 1e+21], "seebeck_coefficient_microvolt_per_K": {"300 K": [-6, -4, 18, 35], "600 K": [-11, -8, 27, 69], "900 K": [-8, -4, 29, 96]}, "seebeck_coefficient_with_scattering_by_density_of_states_microvolt_per_K": {"300 K": [-26, -24, -2, 4], "600 K": [-31, -30, -15, 8], "900 K": [-25, -24, -18, 10]}, "seebeck_coefficient_by_axis_microvolt_per_K": {"a": {"300 K": [-12, -9, 14, 36], "600 K": [-23, -19, 18, 72], "900 K": [-25, -22, 15, 100]}, "c": {"300 K": [6, 8, 26, 33], "600 K": [18, 21, 47, 64], "900 K": [39, 41, 64, 88]}}, "conductivity_over_relaxation_time_1e18_per_ohm_m_s": {"300 K": [9.5, 9.5, 9.9, 42], "600 K": [12, 11, 12, 41], "900 K": [15, 15, 15, 40]}, "conductivity_over_relaxation_time_by_axis_1e18_per_ohm_m_s": {"a": {"300 K": [10, 9.9, 10, 42], "600 K": [12, 12, 12, 42], "900 K": [16, 16, 16, 41]}, "c": {"300 K": [8.5, 8.5, 9.6, 41], "600 K": [9.9, 10, 11, 39], "900 K": [12, 12, 13, 38]}}, "undoped_seebeck_coefficient_microvolt_per_K": {"300 K": -7, "600 K": -12, "900 K": -8}, "undoped_seebeck_coefficient_with_scattering_by_density_of_states_microvolt_per_K": {"300 K": -26, "600 K": -32, "900 K": -25}, "undoped_seebeck_coefficient_by_axis_microvolt_per_K": {"a": {"300 K": -12, "600 K": -23, "900 K": -26}, "c": {"300 K": 6, "600 K": 17, "900 K": 38}}, "undoped_conductivity_over_relaxation_time_1e18_per_ohm_m_s": {"300 K": 9.5, "600 K": 12, "900 K": 15}, "undoped_conductivity_over_relaxation_time_by_axis_1e18_per_ohm_m_s": {"a": {"300 K": 10, "600 K": 12, "900 K": 16}, "c": {"300 K": 8.5, "600 K": 9.9, "900 K": 12}}, "undoped_carriers_of_each_sign_per_cm3": {"300 K": 6.3e+19, "600 K": 8.5e+19, "900 K": 1.2e+20}, "fermi_level_below_the_valence_band_top_eV": {"300 K": [0.09, 0.1, 0.15, 0.42], "600 K": [0.09, 0.09, 0.14, 0.41], "900 K": [0.08, 0.09, 0.13, 0.38]}, "conductivity_mass_in_electron_masses": {"300 K": [0.52, 0.52, 0.55, 0.68], "600 K": [0.55, 0.56, 0.57, 0.69], "900 K": [0.6, 0.6, 0.61, 0.72]}, "seebeck_mass_in_electron_masses": {"300 K": [0.63, 0.64, 0.68, 1.2], "600 K": [0.71, 0.71, 0.75, 1.2], "900 K": [0.83, 0.83, 0.87, 1.2]}, "highest_power_factor_over_relaxation_time_1e10_W_per_m_K2_s": {"300 K": 5.1, "600 K": 20, "900 K": 37}, "doping_at_that_power_factor_per_cm3": {"300 K": 1e+21, "600 K": 1e+21, "900 K": 1e+21}, "seebeck_coefficient_at_that_power_factor_microvolt_per_K": {"300 K": 35, "600 K": 69, "900 K": 96}, "with_a_coefficient_of_at_least_100_microvolt_per_K": {"highest_power_factor_over_relaxation_time_1e10_W_per_m_K2_s": {"900 K": 32}, "doping_at_that_power_factor_per_cm3": {"900 K": 8e+20}, "seebeck_coefficient_at_that_power_factor_microvolt_per_K": {"900 K": 100}}, "overlap_of_these_bands_eV": 0.23}, "ground_state": {"method": "r²SCAN+rVV10", "program": "dft", "energy_above_hull_meV_per_atom": 25, "magnetic_order": "none"}, "notes_on_the_results": {"notes": ["The undoped crystal's own electrons and holes change the coefficient by 10 μV/K or more up to 10²⁰ per cm³ at 300 K, up to 10²⁰ at 600 K and up to 10²⁰ at 900 K, and the second set's often at heavier doping and lower temperature too. Those values, of which some even have their sign reversed, hang on the overlap, and on giving electrons and holes the same relaxation time. r²SCAN can close a real gap. HSE06 gives these bands a gap of 0.19 eV.", "The bands have an overlap of 0.23 eV, against an overlap of 0.11 eV without spin–orbit coupling. A narrow gap or an overlap can change much with the method, and these results with it.", "Within 0.3 eV of their top, the valence bands have maxima at a point near k = (0, 0, 0.08) (2 valleys) and at Γ (one valley, 0.26 eV lower). Here k is in the reciprocal axes of the conventional cell. Valleys with a barrier of under 15 meV between them count as one.", "If the real crystal has a gap, even HSE06 may leave it too narrow or closed, since the structure was relaxed without one, which can move the bonds that set it.", "The undoped values hang on the overlap, and the coefficient above all on the assumption that electrons and holes have the same relaxation time.", "The highest power factor is sought among the dopings of 10¹⁷ to 10²¹ per cm³ that give the coefficient the carriers' own sign, and leave the Fermi level within 0.5 eV of the overlap. At 300, 600 and 900 K it is still rising at one of those limits. At 300, 600 and 900 K its coefficient is under 100 μV/K in size, so the carriers' own conduction of heat would leave a poor thermoelectric."]}, "run_times": {"this_property": ["r²SCAN single point, 2 runs (8 atoms): 12 s (4×4×4 k-mesh) and 32 s (432 k-points) on 4 vCPUs (AMD EPYC).", "r²SCAN single point with band energies, 2 runs (8 atoms, 200 k-points): 20 s (bands at 162 k-points) and 34 s (bands at 476 k-points) on 16 vCPUs (AMD EPYC).", "r²SCAN single point with band energies (8 atoms, 200 k-points, bands at 18 k-points): 23 s on 4 vCPUs (AMD EPYC).", "r²SCAN+SOC single point with band energies, 4 runs (8 atoms, 245 k-points): from 29 s (bands at 17 k-points) to 2.5 min (bands at 255 k-points) on 16 vCPUs (AMD EPYC), summing to 5.1 min.", "BoltzTraP2, band interpolation and Boltzmann transport (8 atoms, 8 bands, 405 irreducible k-points): 12 s on 4 vCPUs (AMD EPYC).", "BoltzTraP2, band interpolation and search for valleys (8 atoms, 8 bands, 405 irreducible k-points): 11 s on 4 vCPUs (AMD EPYC).", "Together these used 1.7 vCPU-hours."]}}